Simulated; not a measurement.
{"formula": "SrBiO2(NO3)", "space_group": "Cm", "property": "band gap under pressure", "method": {"name": "r²SCAN, from cells of slightly less and more volume with the shape and atoms relaxed, at 0 K", "program": "dft", "known_error": "In our tests of r²SCAN on nine mostly stiff crystals without moments, the gap's dE/d ln V was on average 1.0 eV from the measured one and its dE/dP 7 meV per GPa, though a soft crystal's error per GPa can be many times that."}, "notes": ["The slopes leave out spin–orbit coupling, which can change them."], "caution": "The crystal's structure or ground state is in some doubt; see the notes after the results.", "values": {"gap_slope_with_pressure_meV_per_GPa": -80.2, "gap_slope_with_log_volume_eV": 3.76, "least_direct_gap_slope_with_log_volume_eV": 3.39, "hydrostatic_bulk_modulus_GPa": 46.8}, "structure": {"cell": {"a": 5.688, "b": 14.468, "c": 5.83, "beta": 90.49}, "sites": [["Sr", "4b", 0, 0.1569, 0], ["Bi", "4b", -0.0013, 0.3187, 0.4971], ["N", "2a", 0.479, 0, 0.0293], ["N", "2a", 0.9817, 0, 0.5257], ["O", "2a", 0.0501, 0, 0.7326], ["O", "2a", 0.2827, 0, 0.1253], ["O", "4b", 0.0749, 0.4246, 0.9819], ["O", "4b", 0.2475, 0.2484, 0.7278], ["O", "4b", 0.2476, 0.2493, 0.2672], ["O", "4b", 0.4475, 0.4249, 0.4265]], "relaxed_in": "r²SCAN", "starting_structure": "a calculated one from the Alexandria database"}, "ground_state": {"method": "r²SCAN", "program": "dft", "energy_above_hull_meV_per_atom": 0, "band_gap_eV": 2.37, "band_gap_with_spin_orbit_eV": 2.39, "magnetic_order": "none"}, "notes_on_the_results": {"notes": ["With 2% less and more volume (steps of 0.02 in ln V), and the shape and atoms relaxed, the pressure changes by +0.98 and −0.89 GPa, which is a bulk modulus of 46.8 GPa. Each 1% of volume changes a by 0.24%, b by 0.52% and c by 0.24%, and the angles too.", "The r²SCAN gap changes by −75 meV when squeezed and by +75 meV when stretched, so dE/d ln V is 3.76 eV and dE/dP is −80.2 meV per GPa.", "The least direct gap changes by −72 meV when squeezed and by +63 meV when stretched, so its dE/d ln V is 3.39 eV and its dE/dP is −72.3 meV per GPa.", "The remaining notes are on the crystal's structure and ground state.", "Learned potentials relaxed some other structures of this formula and put them higher, and DFT didn't calculate them, so one may still be lower.", "Without spin–orbit coupling, a wide gap in r²SCAN of an oxide of Bi is typically within about 10% of the measured edge of absorption."]}, "run_times": {"this_property": ["r²SCAN relaxation in a fixed cell, 7 runs (16 atoms, 160 k-points): from 18 s (3 steps) to 38 s (7 steps) on 16 vCPUs (AMD EPYC), summing to 3.1 min.", "r²SCAN single point with band energies, 2 runs (16 atoms, 36 k-points, bands at 48 k-points): 21 to 23 s each on 4 vCPUs (AMD EPYC).", "r²SCAN single point with band energies (16 atoms, 36 k-points, bands at 48 k-points): 9 s on 16 vCPUs (AMD EPYC).", "Together these used 55 vCPU-minutes."]}}